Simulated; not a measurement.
{"material": "amorphous Ti₆₂Hf₃₀Ta₈ oxide", "family": "optical oxide films and glasses", "design": {"base": "Ti", "second": "Hf", "second_percent": 30, "third": "Ta", "third_percent": 8, "fourth": null, "fourth_percent": 0}, "nominal_atomic_percent": {"Hf": 9.87, "O": 67.11, "Ta": 2.63, "Ti": 20.39}, "method": "One cell of this glass, which learned potentials quenched from the melt and DFT then relaxed. One cell's values scatter about the glass's. Springs kept the hot anions from pairing. So fast a quench leaves more disorder than a real glass has, and the composition may really crystallise or unmix. VASP then calculated the cells in r²SCAN+rVV10 at one k-point, without spin. A cell counts as relaxed if no force is over 0.15 eV/Å. A learned potential proposes how the ions follow a strain or a field, and directions in which it slides are pinned. That can leave one cell's modulus a fifth too high. The moduli are Voigt's averages, an upper bound. Neighbours are counted within 1.32 times the cation's usual distance to its three nearest anions, and their means are over the cations. The mean bond length averages each kind of bond's median. The formation energy is from the elements' crystals and molecules, whose runs had their own cutoff and k-meshes, with no correction. The electrons' responses are plain r²SCAN's. The spectrum is of independent electrons on a finer mesh, with the empty bands raised by HSE06's shift. Tauc's line is fitted where α is 30,000 to 200,000 per cm, and no gap is given where it ends well below the cells' lowest transitions. The index is at 633 nm, from ε∞ in a finite field, with that spectrum's dispersion.", "check_against_measurements": {"summary": "Against measurements on dense films and bulk glasses of oxides and oxynitrides, this method's mean error, and its root-mean-square error in a change, were: density 1% low and 5% (45 cases); Young's modulus 18% low and 21% (29 cases); index 1% high and 3% (34 cases); dielectric constant κ 3% low and 37% (76 cases); Tauc gap 13% low and 23% (31 cases, and 1 with no value). Over amorphous materials of all sorts, they were 1% high and 2% for 50 bond lengths, and 1% high and 13% for 53 coordination numbers. No formation energy or thermal conductivity was compared.", "properties": {"density": {"bar": "met", "least_change_taken_as_resolved": "12%"}, "Young's modulus": {"bar": "missed, with an error in a change of 21% (23% among films), against a bar of 11% and 64% for predicting no change", "least_change_taken_as_resolved": "26%"}, "refractive index": {"bar": "missed, with an error in a change of 4.1% among films, against a bar of 3.5% and 19% for predicting no change", "least_change_taken_as_resolved": "7%"}, "dielectric constant κ": {"bar": "missed, with an error in a change of 37% (45% among films), against a bar of 15% and 90% for predicting no change", "least_change_taken_as_resolved": "57%"}, "Tauc gap": {"bar": "missed, with an error in a change of 23%, against a bar of 9% and 39% for predicting no change", "least_change_taken_as_resolved": "26%"}, "mean bond length": {"bar": "missed, with an error in a change of 2.7% among films, against a bar of 2% and 22% for predicting no change", "least_change_taken_as_resolved": "4%"}, "mean coordination number": {"bar": "missed, with an error in a change of 13% (15% among films), against a bar of 10% and 69% for predicting no change", "least_change_taken_as_resolved": "17%"}}}, "atoms_in_the_cell": {"Hf": 9, "O": 68, "Ta": 4, "Ti": 20}, "density_g_per_cm3": 5.874, "mean_coordination": 5.727, "mean_bond_length_angstrom": 1.979, "formation_energy_ev_per_atom": -3.356, "static_dielectric_constant": 27.133, "refractive_index": 2.25, "tauc_gap_ev": 3.97, "electronic_dielectric_constant": 4.811, "hse06_gap_between_levels_at_gamma_ev": 3.938, "failures": ["It gave no elastic constants. They came out unstable, which this method's noise can cause."], "structure_from_the_learned_potential": {"cubic_cell_side_angstrom": 10.747, "positions_angstrom": {"Hf": [[8.486, 3.519, 10.232], [4.009, 2.153, 0.971], [10.463, 1.601, 4.953], [0.406, 5.44, 0.609], [1.091, 3.379, 2.743], [7.508, 9.126, 4.678], [10.485, 8.205, 5.442], [6.841, 0.295, 9.261], [1.474, 5.142, 5.797]], "O": [[4.739, 4.293, 8.147], [1.268, 0.363, 8.982], [5.195, 5.041, 4.613], [0.77, 3.324, 0.677], [2.207, 3.153, 9.146], [6.319, 8.925, 6.499], [9.009, 2.589, 6.116], [6.583, 5.27, 6.78], [7.354, 10.668, 0.375], [1.319, 8.542, 4.131], [6.85, 4.809, 10.123], [4.426, 1.58, 5.016], [0.568, 1.425, 3.005], [10.043, 0.081, 10.575], [0.065, 9.623, 1.892], [1.899, 0.454, 5.136], [2.784, 5.605, 7.505], [0.689, 6.959, 6.758], [4.898, 6.384, 2.029], [4.784, 0.952, 10.232], [3.341, 3.939, 5.667], [0.424, 1.678, 6.908], [8.775, 2.087, 3.817], [0.161, 6.222, 4.443], [9.339, 5.362, 10.536], [5.185, 9.121, 1.406], [4.244, 3.852, 0.019], [7.97, 9.972, 2.692], [10.704, 6.897, 1.871], [10.102, 2.53, 9.367], [0.311, 4.464, 7.293], [1.795, 5.19, 2.194], [8.574, 7.949, 6.19], [5.345, 9.759, 8.766], [6.411, 7.494, 4.235], [6.359, 2.442, 6.858], [7.961, 5.17, 3.94], [2.878, 8.223, 8.049], [2.679, 7.743, 1.904], [7.696, 0.219, 5.524], [3.885, 6.198, 10.318], [0.37, 9.638, 7.019], [7.051, 2.286, 9.339], [8.774, 8.368, 0.151], [0.756, 3.455, 4.72], [8.451, 4.09, 8.164], [6.265, 4.309, 2.021], [3.238, 2.966, 2.823], [3.223, 9.157, 10.456], [9.133, 8.002, 3.844], [6.083, 7.112, 0.016], [7.888, 6.476, 1.819], [2.407, 1.141, 0.323], [8.218, 2.649, 1.212], [7.657, 7.147, 8.654], [5.469, 1.417, 2.059], [0.185, 8.28, 9.252], [5.703, 10.151, 3.878], [2.959, 10.568, 2.846], [6.436, 2.846, 4.071], [2.734, 6.286, 4.613], [10.29, 10.326, 4.604], [1.47, 5.82, 9.703], [8.546, 10.351, 8.48], [4.958, 7.044, 7.099], [9.892, 4.37, 2.487], [3.777, 9.326, 5.535], [3.364, 0.01, 7.674]], "Ta": [[7.951, 3.522, 2.862], [4.486, 8.957, 7.235], [1.09, 10.255, 3.261], [6.226, 10.46, 2.012]], "Ti": [[6.587, 3.771, 8.017], [9.305, 6.362, 3.007], [4.412, 3.248, 4.292], [1.106, 2.081, 10.015], [3.323, 10.689, 9.636], [5.435, 5.28, 0.539], [1.609, 0.229, 6.967], [1.743, 6.819, 3.238], [4.586, 5.319, 6.485], [7.81, 6.802, 10.553], [1.431, 7.243, 8.391], [9.981, 3.169, 7.589], [6.211, 6.005, 3.326], [3.188, 4.811, 9.209], [10.293, 9.967, 8.946], [4.028, 7.787, 0.772], [3.928, 10.721, 4.399], [7.062, 7.164, 7.038], [9.148, 9.821, 1.056], [7.397, 1.925, 5.412]]}}, "structure_relaxed_by_dft": {"cubic_cell_side_angstrom": 10.734, "positions_angstrom": {"Hf": [[8.509, 3.526, 10.216], [4.012, 2.145, 0.972], [10.339, 1.575, 4.905], [0.405, 5.439, 0.616], [1.08, 3.345, 2.741], [7.532, 9.142, 4.692], [10.501, 8.184, 5.44], [6.817, 0.323, 9.261], [1.441, 5.115, 5.783]], "O": [[4.717, 4.274, 8.152], [1.262, 0.388, 8.955], [5.168, 5.058, 4.616], [0.684, 3.319, 0.68], [2.183, 3.147, 9.167], [6.348, 8.899, 6.486], [8.935, 2.696, 6.031], [6.56, 5.24, 6.792], [7.356, 10.659, 0.374], [1.346, 8.511, 4.126], [6.843, 4.813, 10.112], [4.438, 1.596, 5.02], [0.55, 1.395, 3.01], [10.067, 0.099, 10.578], [0.095, 9.584, 1.89], [1.946, 0.402, 5.12], [2.775, 5.58, 7.492], [0.699, 6.931, 6.752], [4.888, 6.38, 2.017], [4.774, 0.968, 10.203], [3.314, 3.926, 5.655], [0.311, 1.624, 6.851], [8.7, 2.037, 3.76], [0.153, 6.204, 4.445], [9.326, 5.378, 10.531], [5.167, 9.136, 1.437], [4.22, 3.862, 0.047], [7.996, 9.949, 2.691], [10.701, 6.887, 1.89], [10.066, 2.498, 9.314], [0.318, 4.428, 7.301], [1.78, 5.155, 2.188], [8.587, 7.927, 6.188], [5.352, 9.759, 8.737], [6.41, 7.526, 4.201], [6.342, 2.39, 6.904], [7.932, 5.188, 3.939], [2.892, 8.193, 8.031], [2.676, 7.712, 1.865], [7.802, 0.242, 5.548], [3.895, 6.198, 10.277], [0.4, 9.595, 7.008], [7.047, 2.308, 9.363], [8.787, 8.371, 0.133], [0.71, 3.428, 4.705], [8.428, 4.097, 8.162], [6.249, 4.314, 2.027], [3.211, 2.944, 2.818], [3.236, 9.16, 10.425], [9.133, 7.993, 3.85], [6.069, 7.131, 0.016], [7.863, 6.485, 1.815], [2.395, 1.15, 0.332], [8.211, 2.656, 1.203], [7.668, 7.125, 8.644], [5.486, 1.435, 2.057], [0.211, 8.282, 9.246], [5.758, 10.198, 3.906], [2.992, 10.554, 2.836], [6.413, 2.878, 4.089], [2.723, 6.252, 4.604], [10.304, 10.279, 4.604], [1.476, 5.808, 9.704], [8.539, 10.372, 8.487], [4.966, 7.026, 7.07], [9.855, 4.368, 2.503], [3.834, 9.293, 5.502], [3.341, 10.728, 7.646]], "Ta": [[7.933, 3.532, 2.85], [4.493, 8.936, 7.223], [1.128, 10.23, 3.259], [6.25, 10.464, 2.019]], "Ti": [[6.566, 3.763, 8.043], [9.285, 6.357, 3.025], [4.393, 3.258, 4.286], [1.069, 2.071, 10.02], [3.304, 10.692, 9.603], [5.43, 5.286, 0.535], [1.581, 0.233, 6.932], [1.758, 6.797, 3.214], [4.557, 5.312, 6.491], [7.807, 6.801, 10.549], [1.44, 7.225, 8.384], [9.931, 3.155, 7.537], [6.189, 6.022, 3.333], [3.178, 4.792, 9.208], [10.278, 9.961, 8.949], [4.052, 7.792, 0.75], [3.948, 10.717, 4.398], [7.084, 7.135, 7.023], [9.171, 9.806, 1.067], [7.334, 1.928, 5.424]]}}, "run_times": ["melt and quench on the learned potential PET-MAD-S 1.6 (with VASP's single points, to correct its pressure), 6 runs (97 to 101 atoms): 7,523 to 15,535 s each on 4 vCPUs (AMD EPYC).", "r²SCAN+rVV10 relaxation in VASP, 6 runs (97 to 101 atoms): 558 to 2,505 s each on 16 vCPUs (AMD EPYC, Intel Xeon).", "r²SCAN response to a field in VASP, 4 runs (97 to 101 atoms): 1,045 to 2,806 s each on 16 vCPUs (AMD EPYC, Intel Xeon).", "r²SCAN+rVV10 force constants in VASP, 4 runs (97 to 101 atoms): 663 to 997 s each on 16 vCPUs (AMD EPYC, Intel Xeon).", "r²SCAN+rVV10 elastic constants in VASP, 5 runs (97 to 101 atoms): 1,102 to 2,395 s each on 16 vCPUs (AMD EPYC, Intel Xeon).", "HSE06 levels in VASP, 4 runs (97 to 101 atoms): 172 to 207 s each on 16 vCPUs (AMD EPYC, Intel Xeon).", "r²SCAN optical spectrum in VASP, 4 runs (97 to 101 atoms): 664 to 835 s each on 16 vCPUs (AMD EPYC).", "r²SCAN+rVV10 elastic constants in VASP, with no result: 1,091 s on 16 vCPUs (Intel Xeon)."]}